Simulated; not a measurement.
{"formula": "HfCo6Ge6", "space_group": "P6/mmm", "property": "surface energy and work function", "of": {"face": "(1 0 -1 1)", "termination": "half a plane of Hf, with Ge at 0.63 Å beneath it as cut"}, "method": {"name": "r²SCAN on a slab", "program": "dft", "known_error": "In our r²SCAN tests, work functions were 0.2 eV too low on average and up to 0.7 (37 faces of 16 crystals), and five elements' mean surface energies within 21% of measurement; compounds' are untested."}, "notes": ["The slab has no spin, so any moment that Co would take up at the face is left out.", "The surface stress is rough: in our test on one face of a metal, it went from 0.8 to 1.9 N/m with the mesh and the thickness.", "The cut leaves half of one plane on each side, and a face that ends in a whole plane can have very different values.", "The slab is bare and stoichiometric. A learned potential (PET-OMat) chose its cut and starting positions, from which r²SCAN relaxed it, with its middle held. A reconstruction may have been missed, and no other thickness was tried.", "The values leave out spin–orbit coupling.", "The remaining notes are on the crystal's structure and ground state.", "r²SCAN puts the magnetic metals Cr, Fe and Co too low in energy beside many of their compounds, so one that has been made can seem unstable, most of all where that element is among its competing phases."], "values": {"surface_energy_J_per_m2": 1.72, "work_function_eV": 4.33, "tensile_surface_stress_averaged_over_directions_N_per_m": 2.4, "outer_atoms_move_out_from_slab_middle_A": {"Hf": -0.36}}, "structure": {"cell": {"a": 5.006, "c": 7.682}, "sites": [["Hf", "1a", 0, 0, 0], ["Co", "6i", 0.5, 0, 0.2499], ["Ge", "2c", "1/3", "2/3", 0], ["Ge", "2d", "1/3", "2/3", 0.5], ["Ge", "2e", 0, 0, 0.34]], "relaxed_in": "r²SCAN", "starting_structure": "a calculated one from the Materials Project", "slab": {"atoms": 78, "thickness_A": 11.3, "surface_cell": {"a": 9.17, "b": 10.01, "gamma": 105.8}}}, "ground_state": {"method": "r²SCAN", "program": "dft", "energy_above_hull_meV_per_atom": 74, "magnetic_order": "none"}, "notes_on_the_results": {"notes": ["The cut breaks 22.6 Co–Ge (2.40 to 2.60 Å), 13.6 Hf–Co (3.15 Å), 9.1 Co–Co (2.50 Å) and 9.1 Hf–Ge (2.61 to 2.89 Å) bonds per nm², for the two new faces together.", "Another cut of this face gives 1.65 J/m²."]}, "run_times": {"this_property": ["The learned potential PET-OMat, first guess at the structure, which DFT may not use (13 atoms): 8 s on 4 vCPUs (AMD EPYC).", "The learned potential PET-OMat, screening and relaxations of candidate slabs, 4 runs (at most 112 atoms): from 64 s (1 face) to 3.3 min (12 faces) on 16 vCPUs, summing to 7.5 min.", "r²SCAN relaxation in a fixed cell, 6 runs (cell with vacuum): from 19 s (26 atoms, 64 k-points, 5 steps) to 2.8 min (78 atoms, 16 k-points, 5 steps) on 16 vCPUs (AMD EPYC), summing to 8.2 min.", "r²SCAN single point, 10 runs: from 24 s (26 atoms, 121 k-points, cell with vacuum) to 3.3 min (78 atoms, 36 k-points, cell with vacuum) on 16 vCPUs, summing to 13 min.", "r²SCAN single point (13 atoms, 1,089 k-points): 30 s on 4 vCPUs (AMD EPYC).", "Together these used 7.8 vCPU-hours.", "These runs were for 6 cuts of its faces together."]}}